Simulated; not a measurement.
{"formula": "Tl2PmDyS4", "space_group": "P2/m", "property": "refractive index and optical absorption", "method": {"name": "r²SCAN+rVV10 by independent particles, moved to HSE06's gap, without excitons, local fields, phonons or spin–orbit coupling", "program": "our DFT code", "known_error": "We have no test with 4f electrons held in the core, and in our tests on 54 other crystals with direct gaps over 1.2 eV, it missed the refractive index measured below the gap by 3% on average."}, "notes": ["If p, d or f levels of Tl form a band edge, spin–orbit coupling mixes them, which can brighten a weak or forbidden transition, though not one that parity forbids, and can shrink the spread between polarisations. The 4f electrons of Pm and Dy are held in the core, so every transition from or to them is missing, and the real crystal can absorb light below these onsets.", "Spin–orbit coupling, which is left out, narrows the band gap by an estimated 0.08 eV, but hardly changes the least direct one.", "The onsets share the error of HSE06's gap. In our tests on six semiconductors with 4f electrons in the core, HSE06's gap was narrower than the measured one, mostly an edge of absorption, by 0.35 eV on average and by up to 0.6.", "Coordinates of k are in the reciprocal axes of the conventional cell.", "The remaining notes are on the crystal's structure and ground state.", "Pm and Dy are calculated as trivalent, with their 4f electrons held in the core, so those moments and levels are left out. Their PAW files are pslibrary's, regenerated with an added f projector that was set by agreement with VASP.", "The gap in r²SCAN+rVV10 is typically 20 to 30% too narrow, by our tests.", "The ground state's values with spin–orbit coupling are our DFT code's without it, plus the changes that VASP finds in r²SCAN, since our DFT code can't add it with our PAW files that hold 4f electrons in the core."], "structure": {"cell": {"a": 7.013, "b": 4.047, "c": 7.805, "beta": 107.41}, "sites": [["Tl", "1a", 0, 0, 0], ["Tl", "1e", 0.5, 0.5, 0], ["Pm", "1f", 0, 0.5, 0.5], ["Dy", "1g", 0.5, 0, 0.5], ["S", "2m", 0.2416, 0, 0.7044], ["S", "2n", 0.2728, 0.5, 0.2987]], "relaxed_in": "r²SCAN+rVV10", "starting_structure": "a calculated one from the Alexandria database"}, "values": {"refractive_index_at_long_wavelengths": 2.59, "electronic_permittivity": 6.68, "refractive_index_at_589_nm": 2.77, "refractive_index_at_589_nm_by_polarisation": {"along b": 2.74, "along a": 2.75, "perpendicular to the ab plane": 2.82}, "birefringence_at_long_wavelengths": 0.059, "birefringence_at_589_nm": 0.075, "abbe_number": null, "onset_of_direct_absorption_at_1_per_μm_eV": 3.09, "onset_above_band_gap_eV": 0.98, "onset_of_direct_absorption_at_10_per_μm_eV": 3.75, "direct_absorption_at_589_nm_per_μm": 0, "efficiency_of_an_ideal_solar_cell_0.5_μm_thick_by_direct_absorption_percent": 3.0}, "ground_state": {"method": "r²SCAN+rVV10", "program": "our DFT code", "energy_above_hull_meV_per_atom": 3, "magnetic_order_without_4f_moments": "none"}, "notes_on_the_results": {"notes": ["Every transition is moved up by 0.43 eV, which makes the least direct gap 2.26 eV, as in HSE06. The band gap in HSE06 is 2.12 eV, and without phonons nothing is absorbed between the two.", "The transition across r²SCAN+rVV10's least direct gap, at the zone-boundary point k = (0, 0, 0.5), is weak: its Kane energy 2|p|²/m is 0.03 eV, as a mean over polarisations. The first transition at that point whose mean Kane energy is 1 eV or more lies 1.73 eV higher.", "Direct absorption that is under 1 per μm, but can still matter in a thick piece, begins at the least direct gap of 2.26 eV.", "Some polarisation reaches 1 per μm at 3.03 eV, and at 3.23 eV all of them do, a spread of 0.20 eV. The first polarisation lies nearly perpendicular to the ab plane and the last at 4° from a, 79° apart.", "Up to 9 eV, the mean ε₂, smoothed by 0.1 eV, has peaks of 14 at 5.1 eV and 3.4 at 8.1 eV.", "The mean index rises by 0.1580 from 656 to 486 nm, for an Abbe number of 11.2, which doesn't count, since the crystal absorbs at or near those wavelengths.", "Sunlight (AM1.5G) offers 12.2 mA/cm² above the band gap of 2.12 eV, of which a film 500 nm thick on a mirror, with no reflection at its front, absorbs 1.8 by direct transitions. With only the radiative loss of a perfect absorber with that gap, a film's efficiency would be 3.0%."]}, "run_times": {"this_property": ["Our DFT code, HSE06 single point with band energies (8 atoms, 50 k-points, bands at 5 k-points): 1.9 min on 16 vCPUs (Intel Xeon).", "Our DFT code, r²SCAN+rVV10 single point with independent-particle optics (8 atoms, 80 k-points, 85 bands, k·p interpolation between the k-points): 94 s on 4 vCPUs (Intel Xeon).", "Our DFT code, r²SCAN+rVV10 single point with independent-particle optics (8 atoms, 80 k-points, 1 k-point for the optics, 25 empty bands): 18 s on 4 vCPUs (Intel Xeon).", "Together these used 38 vCPU-minutes."]}}